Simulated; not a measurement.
{"formula": "NaTmMgCl6", "space_group": "P-31c", "property": "electric field gradients and quadrupole couplings", "method": {"name": "r²SCAN+rVV10", "program": "our DFT code", "known_error": "In our tests on 74 crystals, 83 quadrupole couplings of various elements lay typically 10% from the measured ones, and within 25% four times in five, though small ones can be far off."}, "notes": ["The gradients are for atoms at rest. Vzz is the tensor's principal value of largest size. A coupling is the size of eQVzz/h, for the isotope's tabulated quadrupole moment Q (Stone, IAEA, INDC(NDS)-0833, 2021).", "Any hyperfine field from the 4f moments of Tm is left out.", "The remaining notes are on the crystal's structure and ground state.", "Tm is calculated as trivalent, with its 4f electrons held in the core, so their moment and levels are left out. Its PAW file is pslibrary's, regenerated with an added f projector that was set by agreement with VASP.", "Tm's empty 4f level may really lie below the conduction band, and narrow the gap.", "The gap in r²SCAN+rVV10 is usually too narrow, unless a real 4f level lies inside it."], "structure": {"cell": {"a": 6.516, "c": 12.044}, "sites": [["Na", "2b", 0, 0, 0], ["Tm", "2c", "1/3", "2/3", 0.25], ["Mg", "2d", "2/3", "1/3", 0.25], ["Cl", "12i", 0.0106, 0.3598, 0.6312]], "relaxed_in": "r²SCAN+rVV10", "starting_structure": "a calculated one from the Alexandria database"}, "values": {"sites": {"Na": {"Vzz_1e21_V_per_m2": -0.038, "asymmetry": 0.0, "isotope": "23Na", "quadrupole_coupling_size_MHz": 0.094, "highest_NQR_line_MHz": 0.047}, "Tm": {"Vzz_1e21_V_per_m2": null}, "Mg": {"Vzz_1e21_V_per_m2": 0.0}, "Cl": {"Vzz_1e21_V_per_m2": -5.45, "asymmetry": 0.14, "Vzz_axis": "at 86° to its shortest bond (to Mg)", "isotope": "35Cl", "quadrupole_coupling_size_MHz": 10.8, "highest_NQR_line_MHz": 5.4}}}, "ground_state": {"method": "r²SCAN+rVV10", "program": "our DFT code", "energy_above_hull_meV_per_atom": 0, "magnetic_order_without_4f_moments": "none"}, "notes_on_the_results": {"notes": ["In 10²¹ V/m², Vzz comes out as +3.75 (asymmetry 0.00) at Tm. That isn't given as a value, since the 4f electrons are frozen as a round shell, which leaves out their own gradient.", "Among the atoms of Cl, Vzz lies along 6 different directions.", "By Löwdin's projections, Cl's p orbital along the axis of Vzz holds 1.91 electrons, and the two across it 1.84 each on average. These counts move charge from anions to cations, so they compare only between sites with like neighbours, and to about 0.03 electron. In our tests an imbalance of under 0.2 electron followed the gradient poorly.", "At Mg, Vzz is under 0.005 in size, and is counted as zero."]}, "run_times": {"this_property": ["Our DFT code, r²SCAN+rVV10 single point with electric field gradients (18 atoms, 108 k-points): 15 s on 16 vCPUs (Intel Xeon).", "Our DFT code, r²SCAN+rVV10 single point (18 atoms, 108 k-points): 7 s on 16 vCPUs (AMD EPYC).", "Together these used 5.9 vCPU-minutes."]}}